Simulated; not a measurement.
{"film": "amorphous HfO₂", "gas": "Ne", "method": "Plane-wave PAW DFT in VASP 6.6.1, at Γ, in fixed periodic cells with one neutral molecule or atom of the gas. The learned potential PET-MAD-S 1.6, with D3, proposed the sites and paths, and chose the optimiser's steps. Any structure here was then relaxed on r²SCAN+rVV10's own forces, with a cutoff of 400 eV and VASP's standard PAW datasets for most non-metals. Those settings also gave the vibrations, and leave multiple bonds such as N₂'s about 1% too long. Energies are single points at those structures, with more accurate datasets and a cutoff of 600 eV, in r²SCAN+rVV10, rev-vdW-DF2, PBE0-D3(BJ) and r²SCAN. The last lacks long-range dispersion, and any of them may prefer another site or path than the first's. Spin is assumed to be absent. Energies have no zero-point or thermal term, unless they say so.", "cells": "The film is modelled by 6 periodic cells, with no surface, which were chosen from 12 for a low energy and a wide gap. First the learned potential PET-MAD-S 1.6 quenched them from the melt at a median of about 70 K/ps, with springs to keep hot anions from pairing. r²SCAN, in an earlier build of our DFT code, then aged each by keeping whichever of over 100 local disturbances lowered it, and r²SCAN+rVV10 relaxed it to zero stress. This case tried 5 of them, with their atoms relaxed again in VASP.", "check_against_measurements": "This case has no verdict of its own. r²SCAN+rVV10's medians, with zero-point energy, were compared with measurements by marks that were set beforehand. For He, Ne, H₂, O₂, Ar and N₂ in plain, melt-quenched amorphous SiO₂ they're 0.07 eV from silica glass's heats of solution on average, and five bind too strongly. That passes the mark of 0.1 eV, but is 64% of their mean size, so it shows little more than that they're small. SiO₂ of ordinary density that was built by bond switching does the same.", "known_errors": "These are in r²SCAN+rVV10, with percentages of the values' mean size. A case's cells scatter by 0.12 eV (33%) on average, as a standard deviation, so a median of five is itself rough. In cells of 22 films, nearly all of light elements, eight k-points, relaxing at the final settings, or single points in a second code (our DFT code) each moved the value by at most 0.006 eV (under 2%) on average, as did eight copies of the cell with one molecule, in the learned potential. A harder search from another seed found a site more than 0.05 eV lower in 1 of 30 cells, by 0.38 eV (57% of that one).", "film_alone": {"atoms_in_a_cell": {"Hf": 36, "O": 72}, "density_g_per_cm3": 9.67, "median_gap_at_Γ_eV": {"r²SCAN+rVV10": 4.43, "rev-vdW-DF2": 3.94, "PBE0-D3(BJ)": 6.33, "r²SCAN": 4.45}}, "definitions": "A cell's energy of solution is that of moving one molecule or atom from the vacuum to the lowest site found in that cell, and is negative where it binds. The gas has to stay whole, with no new covalent bond, though it may bind to a metal's ion, and H₂O, NH₃, HF and H₂ to any cation. The potential relaxed it from dozens of starts in each cell, and r²SCAN+rVV10 from the lowest few of those. A real film also has rare sites that cells so small lack, which could hold the first of a gas more tightly. The gas's vibrations are harmonic, with the film held. One whose force constant is negative or under 0.05 eV/Å² is listed as soft, and is raised to that wherever it's used. The film's strain energy is that of its atoms as they stand, with the gas taken away, minus the relaxed film's. Two of the film's atoms count as bonded up to 0.33 Å beyond their covalent radii's sum, but not a metal to a metal, Si or Ge, nor two cations that only share an edge. A bond is listed as broken or made only if their distance also changes by more than 0.5 Å.", "cells_with_a_value": 5, "doubts": ["Some of these results are doubtful; see the notes after them."], "median_energy_of_solution_eV": {"r²SCAN+rVV10": 0.35, "rev-vdW-DF2": 0.55, "PBE0-D3(BJ)": 0.56, "r²SCAN": 0.52}, "methods_with_dispersion_agree": {"on_the_sign": true, "spread_eV": 0.21, "as_a_percent_of_r²SCAN+rVV10's": 60}, "r²SCAN+rVV10's_median_with_the_gas's_zero-point_energy_eV": 0.39, "by_cell": {"cell 1": {"energy_above_the_free_gas_eV": {"rev-vdW-DF2": 0.89, "PBE0-D3(BJ)": 0.85, "r²SCAN": 0.83}, "r²SCAN+rVV10": {"zero-point_energy_above_the_free_gas's_eV": 0.04, "gas's_wavenumbers_per_cm": [110, 210, 320], "nearest_contacts_Å": "Ne···O 2.30, Ne···O 2.48, Ne···Hf 2.51, Ne···O 2.53, Ne···O 2.55, Ne···O 2.63", "gas's_Bader_charge": -0.05, "from_its_centre_to_the_untouched_film's_nearest_atom_Å": 2.07, "film's_largest_move_Å": "O 0.23", "film's_strain_energy_eV": 0.18, "film's_bonds_changed": "none", "film's_atoms_within_4_Å_of_that_centre": "O 0.98 -2.07 -0.17; O -2.42 0.40 -0.38; Hf -1.27 1.58 -1.48; O 1.63 1.43 1.30; O -0.50 2.49 0.23; O 0.74 1.58 -1.97; O -1.08 -2.27 0.84; O -1.53 0.86 2.32; Hf 0.85 -2.11 1.92; Hf 1.54 2.74 -0.44; O -1.53 -0.31 -2.78; Hf 0.06 2.08 2.43; O 2.75 -1.30 1.24; O 1.56 -1.32 -2.63; Hf -2.72 -1.56 -1.35; O 3.37 0.00 -0.76; O 0.35 -0.56 3.40; Hf 2.73 -1.92 -1.00; O -1.04 -2.63 -2.11; Hf -0.35 -3.67 -0.49; Hf -3.44 0.07 1.44; Hf 3.56 0.70 1.34; Hf 2.07 0.59 -3.28"}}, "cell 2": {"energy_above_the_free_gas_eV": {"r²SCAN+rVV10": 0.97, "rev-vdW-DF2": 1.21, "PBE0-D3(BJ)": 1.15, "r²SCAN": 1.14}, "r²SCAN+rVV10": {"zero-point_energy_above_the_free_gas's_eV": 0.04, "gas's_wavenumbers_per_cm": [170, 210, 270], "nearest_contacts_Å": "Ne···O 2.43, Ne···O 2.54, Ne···O 2.55, Ne···O 2.56, Ne···O 2.58, Ne···O 2.63", "gas's_Bader_charge": -0.06, "from_its_centre_to_the_untouched_film's_nearest_atom_Å": 1.71, "film's_largest_move_Å": "O 0.84", "film's_strain_energy_eV": 0.53, "film's_bonds_changed": {"broken": {"Hf–O": 1}, "made": {"Hf–O": 2}}, "film's_atoms_within_4_Å_of_that_centre": "O -1.77 -1.59 0.51; O 2.49 0.47 -0.20; O 0.62 1.52 -1.95; O -0.65 2.48 0.16; O -0.09 0.27 2.57; O -0.31 -1.36 -2.22; O 1.40 -1.73 1.59; O -2.16 0.77 -1.52; Hf -0.64 -1.63 2.27; Hf 1.44 -0.29 -2.49; Hf 1.56 2.47 -0.34; Hf 2.33 0.44 2.09; Hf -3.20 -0.33 -0.21; O 1.66 2.31 1.80; O 2.54 -1.76 -1.55; Hf 1.73 -3.00 -0.02; O -3.03 0.79 1.48; Hf -1.61 2.76 -1.84; Hf -2.12 2.66 1.50; Hf -1.65 -0.10 -3.38; Hf -1.56 -3.04 -1.67; O -2.91 -1.58 -1.95; O 0.06 -3.86 -0.71"}}, "cell 3": {"energy_above_the_free_gas_eV": {"r²SCAN+rVV10": 0.05, "rev-vdW-DF2": 0.22, "PBE0-D3(BJ)": 0.21, "r²SCAN": 0.2}, "r²SCAN+rVV10": {"zero-point_energy_above_the_free_gas's_eV": 0.03, "gas's_wavenumbers_per_cm": [100, 150, 200], "nearest_contacts_Å": "Ne···O 2.60, Ne···O 2.61, Ne···O 2.65, Ne···O 2.74, Ne···O 2.81, Ne···O 2.84", "gas's_Bader_charge": -0.04, "from_its_centre_to_the_untouched_film's_nearest_atom_Å": 2.54, "film's_largest_move_Å": "O 0.07", "film's_strain_energy_eV": 0.02, "film's_bonds_changed": "none", "film's_atoms_within_4_Å_of_that_centre": "O 0.50 0.56 -2.48; O 0.76 -2.44 0.51; O -1.81 -1.43 1.30; O 0.50 2.67 0.36; O -1.39 1.14 2.16; O 1.20 0.68 2.49; O -2.09 -0.88 -1.85; Hf 0.92 2.25 -1.68; O 2.53 1.45 -0.59; Hf 2.24 1.92 1.34; Hf -0.06 -2.31 2.44; Hf -2.67 1.12 -1.73; O -1.16 2.49 -2.02; Hf -3.05 -1.88 -0.19; Hf -1.12 3.00 1.63; O -2.58 2.66 0.10; O -3.71 0.12 -0.29; Hf -2.82 -0.25 2.62; O -1.02 -1.02 3.63; O -1.84 -3.27 -1.10; O 2.08 -2.06 2.62; Hf -1.21 -2.35 -2.97; O 2.66 -2.61 -1.42"}}, "cell 4": {"energy_above_the_free_gas_eV": {"r²SCAN+rVV10": 0.35, "rev-vdW-DF2": 0.55, "PBE0-D3(BJ)": 0.56, "r²SCAN": 0.52}, "r²SCAN+rVV10": {"zero-point_energy_above_the_free_gas's_eV": 0.04, "gas's_wavenumbers_per_cm": [140, 190, 250], "nearest_contacts_Å": "Ne···O 2.44, Ne···O 2.53, Ne···O 2.65, Ne···O 2.66, Ne···O 2.68, Ne···Hf 2.69", "gas's_Bader_charge": -0.05, "from_its_centre_to_the_untouched_film's_nearest_atom_Å": 2.33, "film's_largest_move_Å": "O 0.70", "film's_strain_energy_eV": 0.09, "film's_bonds_changed": {"broken": {"Hf–O": 1}, "made": {"Hf–O": 1}}, "film's_atoms_within_4_Å_of_that_centre": "O 0.19 0.15 -2.43; O 0.01 1.10 2.28; O -2.21 -1.13 0.90; O -0.49 2.58 -0.46; O 0.17 -2.66 -0.35; Hf 1.92 -1.83 0.42; O 2.57 -0.33 -0.82; O 0.52 -1.58 2.17; Hf 0.52 2.70 1.27; Hf -1.65 -0.12 2.62; O 2.70 -0.29 1.70; O -2.78 0.56 -1.56; Hf -1.64 -0.52 -2.82; Hf -1.74 -2.94 0.13; Hf -0.04 2.40 -2.56; O -2.09 -2.19 -1.83; O 2.44 2.45 0.76; O 1.95 2.14 -2.05; Hf 2.24 0.20 -2.85; O -3.04 1.09 1.76; Hf 1.52 -0.19 3.35; Hf -3.75 0.04 0.14"}}, "cell 5": {"energy_above_the_free_gas_eV": {"r²SCAN+rVV10": 0.31, "rev-vdW-DF2": 0.51, "PBE0-D3(BJ)": 0.48, "r²SCAN": 0.47}, "r²SCAN+rVV10": {"zero-point_energy_above_the_free_gas's_eV": 0.03, "gas's_wavenumbers_per_cm": [90, 140, 270], "nearest_contacts_Å": "Ne···O 2.43, Ne···O 2.45, Ne···O 2.63, Ne···O 2.78, Ne···O 2.85, Ne···O 2.92", "gas's_Bader_charge": -0.05, "from_its_centre_to_the_untouched_film's_nearest_atom_Å": 2.29, "film's_largest_move_Å": "O 0.16", "film's_strain_energy_eV": 0.09, "film's_bonds_changed": "none", "film's_atoms_within_4_Å_of_that_centre": "O -1.44 1.26 -1.50; O 2.14 -0.89 0.78; O -0.48 -2.35 1.07; O -1.29 1.24 2.12; O -2.73 -0.13 0.81; O 1.52 2.22 -1.14; Hf -2.14 1.99 0.30; O 2.06 1.63 1.53; O -2.05 -1.56 -1.63; Hf 0.32 1.48 -2.66; O 0.09 -0.53 -3.08; O 1.04 -2.55 -1.48; Hf 2.98 0.93 -0.30; Hf 1.48 -2.76 0.37; O -0.48 3.13 0.66; Hf -2.43 -2.14 0.26; O 2.54 0.09 -2.14; Hf 0.30 2.36 2.55; Hf 2.18 -0.40 2.73; O 0.79 0.75 3.75; Hf 1.98 -1.66 -3.02; Hf -2.66 -0.06 2.96"}}}, "notes_on_the_results": {"doubts": ["At cell 4's lowest site, the relaxation stopped at its limit, with forces of up to 0.03 eV/Å."]}, "run_times": ["r²SCAN+rVV10 relaxation and vibrations of the free gas, in VASP (1 atoms): 50 s on 16 vCPUs (AMD EPYC).", "single points in r²SCAN+rVV10, then rev-vdW-DF2, then r²SCAN, then PBE0-D3(BJ), in VASP, 16 runs (1 to 109 atoms): 209 to 4,540 s each on 16 vCPUs (AMD EPYC, Intel Xeon).", "r²SCAN+rVV10 relaxation of the film alone, in VASP, 12 runs (108 atoms): 237 to 1,471 s each on 16 vCPUs (AMD EPYC, Intel Xeon).", "the search for sites and paths with the learned potential PET-MAD-S 1.6, 5 runs (109 atoms): 2,575 to 10,514 s each on 16 vCPUs (AMD EPYC, Intel Xeon).", "r²SCAN+rVV10 relaxation of the gas at a site, in VASP, 12 runs (109 atoms): 232 to 863 s each on 16 vCPUs (AMD EPYC, Intel Xeon).", "r²SCAN+rVV10 search for the saddle at a top, in VASP, 22 runs (109 atoms): 471 to 2,214 s each on 16 vCPUs (AMD EPYC, Intel Xeon).", "r²SCAN+rVV10 relaxations from both sides of the highest top, in VASP, 5 runs (109 atoms): 944 to 3,388 s each on 16 vCPUs (AMD EPYC, Intel Xeon).", "single points in r²SCAN+rVV10, in VASP, 10 runs (108 atoms): 307 to 702 s each on 16 vCPUs (AMD EPYC, Intel Xeon).", "r²SCAN+rVV10 vibrations of the gas in the held film, in VASP, 10 runs (109 atoms): 417 to 912 s each on 16 vCPUs (AMD EPYC, Intel Xeon)."]}